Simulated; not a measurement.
{"series": "CH2CHCH2O*, on the clean faces of conductors", "what_changes": "the face", "about": "These values are gathered from the members' own records, and the series may have further members that aren't given here. A pair of members is compared in the methods that have both. The methods disagree on it if two put it in opposite orders, each by more than any stated margin, and it's otherwise too close to tell if one is within that margin. Signs are counted likewise. A percentage is null where the mean size is within the margin. Agreement between methods doesn't show that they're right.", "quantities": [{"quantity": "the energy of 3 CH4(g) + H2O(g) → CH2CHCH2O* + 4.5 H2(g), in eV", "methods_and_checks": ["Plane-wave PAW DFT. rev-vdW-DF2 made the structures and vibrations, from starts that learned potentials proposed, and r²SCAN+rVV10, optB88-vdW and RPBE are single points on those structures. optB88-vdW is close kin to rev-vdW-DF2, so their agreement shows little, and RPBE has no dispersion, so it binds large fragments too weakly. A star marks what is adsorbed. Each fragment is alone in its cell on a clean face, where a film that grows is crowded and rough. Energies are electronic, with no zero-point energy unless they say so. Against 9 binding energies of H, O and small molecules on Ru, Rh and Ir, derived from measurements, the mean absolute error was 0.33 eV (29% of the mean size) in rev-vdW-DF2, 0.49 (43%) in r²SCAN+rVV10, 0.33 (29%) in optB88-vdW and 0.29 (25%) in RPBE. In rev-vdW-DF2, all of them were too strong. RPBE's error is mostly that of NH₃ and two alkanes, which it binds too weakly or not at all. In rev-vdW-DF2, 7 differences between them of over 0.2 eV (0.61 on average) were 25% off, and 100% had the right sign. So rev-vdW-DF2 missed our pass mark (0.2 eV and 25%, with differences under 50% off and 85% right in sign). Trends between faces are barely tested. No measured case had a halogen, a precursor or a large ligand, or was on Mo or a compound."], "members": [{"member": "Co(0001)", "rev-vdW-DF2": 2.36, "r²SCAN+rVV10": 2.45, "optB88-vdW": 2.37, "RPBE": 4.13}, {"member": "Cu(111)", "rev-vdW-DF2": 3.39, "r²SCAN+rVV10": 3.43, "optB88-vdW": 3.25, "RPBE": 4.87}, {"member": "Ni(111)", "rev-vdW-DF2": 2.65, "r²SCAN+rVV10": 2.59, "optB88-vdW": 2.62, "RPBE": 4.35}, {"member": "Rh(111)", "rev-vdW-DF2": 2.63, "r²SCAN+rVV10": 2.73, "optB88-vdW": 2.57, "RPBE": 4.25}, {"member": "Ru(0001)", "rev-vdW-DF2": 1.95, "r²SCAN+rVV10": 2.06, "optB88-vdW": 2.0, "RPBE": 3.69}], "agreement": {"margin": 0.05, "all methods but RPBE": {"on_each_member's_sign": {"agree": 5, "disagree": 0}, "on_each_pair's_order": {"agree": 9, "disagree": 0, "too_close_to_tell": 1}}, "all methods": {"on_each_member's_sign": {"agree": 5, "disagree": 0}, "on_each_pair's_order": {"agree": 9, "disagree": 1}}, "r²SCAN+rVV10 against rev-vdW-DF2": {"on_each_member's_sign": {"agree": 5, "disagree": 0}, "on_each_pair's_order": {"agree": 9, "disagree": 0, "too_close_to_tell": 1}, "mean_difference": 0.056, "mean_absolute_difference_as_percent_of_the_mean_size": 3.1, "mean_absolute_difference_in_changes_between_members_as_percent_of_their_mean_size": 12.6}, "optB88-vdW against rev-vdW-DF2": {"on_each_member's_sign": {"agree": 5, "disagree": 0}, "on_each_pair's_order": {"agree": 9, "disagree": 0, "too_close_to_tell": 1}, "mean_difference": -0.034, "mean_absolute_difference_as_percent_of_the_mean_size": 2.2, "mean_absolute_difference_in_changes_between_members_as_percent_of_their_mean_size": 14.2}, "RPBE against rev-vdW-DF2": {"on_each_member's_sign": {"agree": 5, "disagree": 0}, "on_each_pair's_order": {"agree": 9, "disagree": 0, "too_close_to_tell": 1}, "mean_difference": 1.66, "mean_absolute_difference_as_percent_of_the_mean_size": 64.0, "mean_absolute_difference_in_changes_between_members_as_percent_of_their_mean_size": 22.1}}}]}